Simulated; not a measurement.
{"formula": "MoCu5", "space_group": "P4/mmm", "property": "plasma frequency and Fermi velocity", "method": {"name": "r²SCAN", "program": "The DFT code and BoltzTraP2 26.3.1", "known_error": "In our tests on 28 metals, its plasma frequencies missed the measured ones by 13% in the median and were mostly too high, most of all in the magnets Fe and FeSn, at 1.7 and 2.6 times the measured."}, "notes": ["BoltzTraP2 interpolated the bands from 255 irreducible k-points. The sums over the Fermi surface are at 300 K, without spin–orbit coupling. The plasma frequency is Drude's, unscreened. All electrons are taken to have one mean free path λ, which isn't calculated. Correlations that make electrons heavier are left out."], "values": {"plasma_frequency_eV": 6.42, "rms_fermi_velocity_1e5_m_per_s": 6.52, "resistivity_times_mean_free_path_1e-16_ohm_m2": 8.74, "lowest_plasma_frequency_eV": 5.19, "highest_plasma_frequency_eV": 6.95, "resistivity_times_mean_free_path_along_best_axis_1e-16_ohm_m2": 7.53, "resistivity_times_mean_free_path_along_worst_axis_1e-16_ohm_m2": 12.8}, "structure": {"cell": {"a": 2.553, "c": 11.2}, "sites": [["Mo", "1a", 0, 0, 0], ["Cu", "1d", 0.5, 0.5, 0.5], ["Cu", "2g", 0, 0, 0.3425], ["Cu", "2h", 0.5, 0.5, 0.1832]], "relaxed_in": "r²SCAN", "starting_structure": "a calculated one from the Alexandria database"}, "ground_state": {"method": "r²SCAN", "program": "dft", "energy_above_hull_meV_per_atom": 92, "magnetic_order": "none"}, "notes_on_the_results": {"notes": ["The plasma frequency is 6.95 eV in the ab plane and 5.19 along c, with a root mean square of 6.42. On their own k-mesh, these sums have 0.45 states per eV and atom at the Fermi level.", "The resistivity times λ is 7.53 × 10⁻¹⁶ Ω m² in the ab plane and 12.8 along c, with a harmonic mean of 8.74."]}, "run_times": {"this_property": ["r²SCAN single point with band energies, 3 runs (6 atoms, 676 k-points): from 18 s (bands at 110 k-points) to 35 s (bands at 320 k-points) on 4 vCPUs (Intel Xeon), summing to 78 s.", "BoltzTraP2, band interpolation and Boltzmann transport, 2 runs (6 atoms, 6 bands): 12 s (255 irreducible k-points) and 13 s (110 irreducible k-points) on 4 vCPUs (AMD EPYC).", "Together these used 6.9 vCPU-minutes."]}}